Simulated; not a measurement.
{"formula": "ZnGa2O4", "space_group": "Fd-3m", "property": "vacancy", "of": {"defect": "O vacancy", "charge": 0}, "method": {"name": "r²SCAN supercell, relaxed in a fixed cell", "program": "dft", "known_error": "In 25 pure metals the vacancy's energy was 0.3 eV from the measured one on average and up to 1.1 eV off, and O's in twelve oxides 0.8 eV and up to 1.9; no alloy or metallic compound was checked, and of magnetic compounds only two oxides, whose O vacancies were 0.3 and 0.9 eV too high."}, "notes": ["It is in a supercell of 84 atoms that repeats every 10.2 Å.", "In the compound the chemical potential of O is at most its element's, and wherever it is lower, the vacancy costs less by as much.", "Only the neutral defect was calculated, though in a crystal with a gap a charged one may cost less.", "The remaining notes are on the crystal's structure and ground state.", "The gap in r²SCAN is typically 20 to 30% too narrow, by our tests."], "caution": "The crystal's structure or ground state is in some doubt; see the notes after the results.", "structure": {"origin_choice": 2, "cell": {"a": 8.328}, "sites": [["Zn", "8a", 0.125, 0.125, 0.125], ["Ga", "16d", 0.5, 0.5, 0.5], ["O", "32e", 0.2616, 0.2616, 0.2616]], "relaxed_in": "r²SCAN", "starting_structure": "a calculated one from the Materials Project"}, "values": {"formation_energy_with_its_atom_put_in_its_element_eV": 5.36, "the_same_with_no_atom_moved_eV": 5.53, "element_as": "O₂ molecules", "change_of_net_moment_muB": 0.0}, "ground_state": {"method": "r²SCAN", "program": "dft", "energy_above_hull_meV_per_atom": 0, "magnetic_order": "none"}, "notes_on_the_results": {"notes": ["Relaxing moves the nearest atoms: 1 Zn by 0.33 Å inwards; 3 Ga by 0.02 Å inwards on average.", "The crystal's gap in r²SCAN is 3.24 eV, and the vacancy leaves 2.0 electrons in it, about 1.7 eV above the valence band.", "A learned potential (PET-OMat) gave DFT its first guess, and found no other low minimum by pushing the atoms around this vacancy. From the undistorted crystal, DFT reached the same energy.", "The remaining notes are on the crystal's structure and ground state.", "Learned potentials relaxed some other structures of this formula and put them higher, and DFT didn't calculate them, so one may still be lower."]}, "run_times": {"this_property": ["The learned potential PET-OMat, relaxations of a supercell with a vacancy (83 atoms, 1 defect position): 35 s on 16 vCPUs (Intel Xeon).", "r²SCAN relaxation in a fixed cell, 3 runs (8 k-points): from 88 s (84 atoms, 4 steps) to 5.4 min (83 atoms, 6 steps) on 16 vCPUs (AMD EPYC), summing to 8.7 min.", "r²SCAN single point, 6 runs (83 atoms): from 18 s (8 k-points) to 3.7 min (8 k-points, spin-polarised) on 16 vCPUs, summing to 11 min.", "r²SCAN single point, 2 runs (14 atoms): 4 s (48 k-points) and 8 s (162 k-points) on 4 vCPUs (AMD EPYC).", "Together these used 5.4 vCPU-hours.", "Its runs, timed or not, include those on the perfect crystal, but not any shared ones behind its element's energy."]}}